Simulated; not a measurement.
{"formula": "Sc4IrAl12", "space_group": "Im-3m", "property": "optical response and colour of a metal", "method": {"name": "r²SCAN", "program": "dft", "known_error": "In our tests on 21 metals, its reflectance near 633 nm missed the measured one by 4 percentage points in the median, but by 19 to 28 in copper, TiN and AuAl₂, and in an earlier test by 38 in VN."}, "notes": ["The spectrum is that of independent particles, without local fields or spin–orbit coupling. The free electrons' damping isn't calculated, but taken as 0.1 eV. The transitions between bands are smeared by 0.1 eV, and their lifetimes, which would smooth peaks and dips, are left out.", "A reflectance is a flat surface's at normal incidence, and the colour is that of its mirror reflection in daylight. They and ε are means over polarisations. The film is free-standing and has that mean ε, and the sunlight is AM1.5G. The sphere is far smaller than the wavelength, and a value for a range is a mean over photon energy.", "The lowest plasmon is taken as the first energy at which ε₁ rises through zero with an ε₂ under 2, or under 5 if that zero is sharp. The strongest peak of energy loss can lie far higher. Over 8 eV ε₁ often grazes zero, so the plasmon can be many eV wide, and another zero could have counted. Its energy hasn't been tested against measurement."], "structure": {"cell": {"a": 8.369}, "sites": [["Sc", "8c", 0.25, 0.25, 0.25], ["Ir", "2a", 0, 0, 0], ["Al", "12d", 0.25, 0, 0.5], ["Al", "12e", 0.2883, 0, 0]], "relaxed_in": "r²SCAN", "starting_structure": "a calculated one from the Alexandria database"}, "values": {"unscreened_plasma_energy_of_free_electrons_eV": 3.42, "lowest_plasmon_eV": 15.86, "interband_onset_eV": null, "reflectance_percent": {"450 nm": 57, "550 nm": 60, "633 nm": 57, "650 nm": 57}, "permittivity_at_633_nm": {"ε1": 1.8, "ε2": 27}, "interband_ε2": {"0.5 eV": 81, "0.75 eV": 49, "1 eV": 46, "1.25 eV": 37, "1.5 eV": 27, "2 eV": 27, "3 eV": 16, "5 eV": 9.8}, "colour_CIELAB": {"L*": 81, "a*": -3, "b*": 2, "C*": 4}, "sunlight_absorbed_by_an_opaque_piece_percent": 39, "daylight_through_a_10_nm_film_percent": 17, "absorption_of_a_small_sphere_in_water_um2_per_um3": {"400 to 700 nm": 13, "700 to 1350 nm": 4.4}, "mean_interband_ε2_from_800_to_2500_nm": 45}, "ground_state": {"method": "r²SCAN", "program": "dft", "energy_above_hull_meV_per_atom": 58, "magnetic_order": "none"}, "notes_on_the_results": {"notes": ["The mean ε₁ first rises through zero at 0.84 eV, but with an ε₂ of 45 that is too damped to count as a plasmon. The lowest zero that is sharp, or has little loss, is the plasmon at 15.86 eV.", "The mean ε₂ of the transitions between bands is already over 1 at 0.3 eV, the lowest energy that is looked at, so no onset is given. A clear window, in which it stays under 1 just above the plasmon, is looked for only where the plasmon lies under 5 eV.", "The absorption of a small sphere of it in water has no strong, clear peak between 0.5 and 5 eV, but rises to 55 μm² per μm³ by 5 eV. The sphere's plasmon needs ε₁ near −3.5 and a small ε₂."]}, "run_times": {"this_property": ["r²SCAN single point with independent-particle optics (17 atoms, 6×6×6 k-mesh, 161 bands, k·p interpolation between the k-points): 61 s on 4 vCPUs (AMD EPYC)."]}}